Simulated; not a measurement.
{"formula": "Y2Co4InGe3", "space_group": "P-4m2", "property": "plasma frequency and Fermi velocity", "method": {"name": "r²SCAN", "program": "The DFT code and BoltzTraP2 26.3.1", "known_error": "In our tests on 28 metals, its plasma frequencies missed the measured ones by 13% in the median and were mostly too high, most of all in the magnets Fe and FeSn, at 1.7 and 2.6 times the measured."}, "notes": ["BoltzTraP2 interpolated the bands from 1298 irreducible k-points. The sums over the Fermi surface are at 300 K, without spin–orbit coupling, averaged over magnetic domains. The plasma frequency is Drude's, unscreened. All electrons are taken to have one mean free path λ, which isn't calculated. Correlations that make electrons heavier are left out.", "These are the figures of the magnetic order that is given, and can change much with that order.", "The remaining notes are on the crystal's structure and ground state.", "r²SCAN puts the magnetic metals Cr, Fe and Co too low in energy beside many of their compounds, so one that has been made can seem unstable, most of all where that element is among its competing phases.", "r²SCAN can give a metal moments that are too large, or that the real one lacks, and can choose the wrong order."], "caution": "The crystal's structure or ground state is in some doubt; see the notes after the results.", "values": {"plasma_frequency_eV": 2.04, "rms_fermi_velocity_1e5_m_per_s": 2.19, "resistivity_times_mean_free_path_1e-16_ohm_m2": 28.0, "lowest_plasma_frequency_eV": 1.49, "highest_plasma_frequency_eV": 2.27, "resistivity_times_mean_free_path_along_best_axis_1e-16_ohm_m2": 23.3, "resistivity_times_mean_free_path_along_worst_axis_1e-16_ohm_m2": 47.4}, "structure": {"cell": {"a": 4.008, "c": 10.312}, "sites": [["Y", "2g", 0, 0.5, 0.2372], ["Co", "1a", 0, 0, 0], ["Co", "1b", 0.5, 0.5, 0], ["Co", "2g", 0, 0.5, 0.6527], ["In", "1c", 0.5, 0.5, 0.5], ["Ge", "1d", 0, 0, 0.5], ["Ge", "2g", 0, 0.5, 0.8793]], "relaxed_in": "r²SCAN", "starting_structure": "a guess, made by putting other elements into a known structure and scaling its cell"}, "ground_state": {"method": "r²SCAN", "program": "dft", "energy_above_hull_meV_per_atom": 140, "magnetic_order": "antiferromagnetic"}, "notes_on_the_results": {"notes": ["The plasma frequency is 2.27 eV in the ab plane and 1.49 along c, with a root mean square of 2.04. On their own k-mesh, these sums have 0.55 states per eV and atom at the Fermi level.", "The resistivity times λ is 23.3 × 10⁻¹⁶ Ω m² in the ab plane and 47.4 along c, with a harmonic mean of 28.0.", "The remaining notes are on the crystal's structure and ground state.", "In its magnetic order, a distortion strains the crystal by up to 1.1% and shifts atoms by up to 0.07 Å, which is averaged out in the structure that is given."]}, "run_times": {"this_property": ["r²SCAN single point with band energies, 11 runs (20 atoms, 400 k-points, spin-polarised): from 3.2 min (bands at 72 k-points) to 5.9 min (bands at 320 k-points) on 16 vCPUs (AMD EPYC), summing to 54 min.", "BoltzTraP2, band interpolation and Boltzmann transport, 4 runs (20 atoms, 26 bands): from 5 s (72 irreducible k-points) to 15 s (1,298 irreducible k-points) on 4 vCPUs (AMD EPYC), summing to 31 s.", "Together these used 15 vCPU-hours."]}}